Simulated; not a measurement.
{"material": "amorphous SiO₂/largely crystalline HfO₂ with an oxide layer of 75% Te and 25% Sr", "family": "dipole layers between amorphous silica and largely crystalline hafnia", "design": {"dopant": "Sr", "codopant": "Te", "share": 75}, "added_cations_1e14_per_cm2": {"Sr": 1.81, "Te": 5.44}, "method": "Learned potentials made this structure. NEP89 quenched the two films, and PET-MAD relaxed them, and then, with every mass set to 25 u, melted the middle of the stack at 5000 K, held it at 3200 K for 4.5 ps, cooled it to 1400 K in 9 ps and then to 100 K, and relaxed it. r²SCAN at 500 eV (PAW, Γ point, dipole correction) then relaxed it for up to 12 steps, towards 0.12 eV/Å. Atoms tagged 0 stayed where the potentials put them, and those tagged 2 moved as one body. The undoped stacks' and crystalline oxides' values were calculated beforehand in the DFT code, with the same PAW files. A threshold shift is the vacuum step of a blank, which is the same stack with a layer of HfO₂, less this stack's.", "check_against_measurements": "This method missed its check: for six elements, differences between mean shifts were 0.32 V off, where 0.25 was allowed and predicting no change gives 0.44. That supports a large change's direction, and not its size. The other quantities are unchecked. Measured with Sr alone, in other stacks: the most negative of five caps of unknown dose (Kirsch et al., Applied Physics Letters, 2008), whose shifts were 0.25 to 0.6 V in size (Sivasubramani et al., VLSI Symposium 2007). No measured shift was compared for Te.", "limits": "There is no silicon channel, gate metal or fixed charge, and the layer was put at the interface by hand. The potentials have no explicit long-range electrostatics. PET-MAD's energies favour large dipoles more than r²SCAN's do, so it probably exaggerates differences between layers. The slab's free faces can set its gap. The melt's height is fixed by an assumed volume for each oxide, which the added thickness mostly repeats.", "note": "This is one small glass. Its step scatters from glass to glass by 0.6 to 1.2 V, depending on the layer, so only the mean of many is a prediction. A state's shares are as the DFT code divides it among the atoms, and another division would give other shares.", "zero_of_the_shifts": "The blank only adds HfO₂ to HfO₂, which should shift nothing, yet its vacuum step lies 0.26 ± 0.05 V from that of the stack with no layer, for an unknown cause. So the zero of these shifts is unsure by about that much, and those from the blank were mostly more negative than the measured ones.", "threshold_shift_of_all_cells_V": {"mean": -0.873, "standard_error": 0.079, "cells": 127, "mean_from_the_stack_with_no_layer": -0.61}, "r2SCAN": {"vacuum_step_hafnia_less_silica_eV": 0.073, "slab_gap_eV": 2.958, "highest_filled_state_shares": {"Si": 0.0, "O": 0.95, "Hf": 0.04, "Te": 0.01, "Sr": 0.0}, "lowest_empty_state_shares": {"Si": 0.04, "O": 0.49, "Hf": 0.0, "Te": 0.46, "Sr": 0.0}, "threshold_shift_V": -1.34, "largest_force_left_eV_per_angstrom": 0.236, "dopants": {"Sr": {"effective_coordination_number": 5.24, "oxygen_bond_angstrom": 2.444, "share_of_its_oxygens_on_Si": 0.08, "share_of_its_oxygens_on_Hf": 0.5}, "Te": {"effective_coordination_number": 3.13, "oxygen_bond_angstrom": 1.918, "share_of_its_oxygens_on_Si": 0.3, "share_of_its_oxygens_on_Hf": 0.45}}, "Si_O_Si_bridges": 45, "oxygens_on_one_Si": 6, "O_O_bonds": 0}, "structure_from_the_learned_potentials": {"cell_angstrom": [10.5, 10.5, 30.0], "elements": "Si O Si O O O O O O Si O O Si O O O Si O O O Si O O O Si O O O O O Si O Si Si Si Si Si Si O O O O O Si Si O O O Si O O Si O Si Si O O Si O Si O O O O Si O O O O O Si O O O O Hf O O O O Hf O O Hf O Hf Hf O O O O O Hf O Hf O Hf O Hf Hf Hf O Hf O Hf O Hf O Hf O O Hf O O Hf O Hf O O O O O O Hf Hf Hf Hf O O O O Hf O O O O O O O O O Hf O O Te O Te O O Sr O O O O O Te O Te O O Sr O Te Te O O", "tags": "1101011001111011100000001111101011110001110010010010100110011011100100011222211212221212111121121112121222112221121122111211122112222222111122121111111111111111111111", "positions_angstrom": [[8.906, 3.537, 11.832], [10.182, 0.744, 10.37], [9.562, 9.841, 6.503], [9.386, 7.143, 12.831], [8.583, 8.67, 5.895], [10.356, 3.85, 12.477], [1.476, 1.77, 12.05], [3.155, 3.699, 8.058], [9.185, 4.072, 5.798], [3.49, 5.486, 11.524], [2.35, 0.353, 9.914], [9.034, 9.777, 12.184], [7.922, 7.264, 9.505], [2.905, 9.26, 7.791], [2.929, 8.352, 10.162], [5.195, 1.28, 11.004], [3.272, 9.655, 9.285], [1.441, 1.63, 7.494], [7.373, 2.01, 5.978], [2.531, 6.176, 7.508], [7.741, 3.559, 6.429], [5.068, 5.57, 7.788], [2.299, 7.861, 5.567], [6.284, 1.317, 8.249], [1.198, 1.33, 10.504], [1.309, 2.771, 9.761], [9.154, 8.022, 10.267], [2.275, 9.435, 18.974], [6.469, 3.96, 15.499], [8.574, 0.166, 7.52], [6.522, 5.383, 11.417], [7.752, 3.458, 8.085], [2.443, 8.308, 11.695], [5.976, 0.605, 9.698], [7.976, 4.39, 9.316], [8.788, 0.571, 11.215], [7.122, 0.737, 6.993], [2.515, 6.272, 5.89], [0.587, 4.054, 7.514], [3.227, 9.528, 12.488], [4.886, 9.914, 9.379], [3.506, 5.577, 9.912], [2.121, 0.061, 5.59], [1.067, 1.28, 5.925], [8.446, 6.616, 14.066], [4.037, 5.784, 5.414], [10.129, 0.573, 5.59], [0.838, 8.522, 11.792], [3.575, 5.255, 8.342], [0.416, 9.106, 7.015], [8.476, 5.864, 8.901], [7.108, 8.424, 6.594], [9.1, 3.705, 10.243], [5.492, 5.781, 6.227], [1.964, 9.177, 6.465], [6.891, 6.86, 10.748], [5.032, 5.301, 12.036], [1.657, 3.068, 8.23], [7.347, 8.009, 8.153], [1.398, 3.303, 12.593], [6.555, 4.412, 10.102], [6.373, 9.893, 6.434], [2.861, 6.83, 12.203], [2.514, 4.26, 11.908], [9.719, 8.34, 11.777], [0.985, 2.749, 5.216], [1.237, 5.369, 5.342], [7.46, 0.228, 10.312], [6.233, 7.219, 5.961], [6.572, 4.59, 5.901], [0.334, 4.105, 5.913], [6.857, 6.825, 13.771], [4.214, 9.128, 17.447], [2.364, 8.228, 22.964], [0.601, 3.295, 24.779], [4.113, 7.114, 23.25], [5.858, 5.708, 22.765], [0.643, 6.903, 21.126], [4.072, 1.595, 21.136], [7.617, 0.488, 24.716], [5.903, 0.248, 20.731], [4.109, 3.299, 24.777], [0.607, 0.486, 24.722], [4.107, 1.864, 23.252], [0.434, 8.43, 17.24], [0.613, 7.112, 23.257], [9.394, 5.577, 20.692], [7.605, 3.297, 24.775], [5.773, 1.462, 19.076], [2.679, 4.086, 19.104], [0.691, 1.557, 21.094], [0.486, 4.486, 20.399], [9.355, 4.447, 24.352], [4.29, 1.375, 13.633], [4.124, 8.147, 19.426], [2.351, 0.451, 22.767], [7.588, 8.159, 19.429], [8.54, 3.957, 17.492], [7.478, 2.754, 18.928], [2.355, 4.446, 24.352], [2.272, 0.267, 20.667], [5.857, 2.979, 22.957], [0.64, 8.078, 19.358], [4.105, 5.738, 24.718], [0.603, 1.861, 23.25], [4.119, 8.547, 24.779], [6.042, 0.037, 17.289], [0.454, 0.752, 17.243], [5.858, 4.448, 24.346], [7.612, 8.547, 24.777], [5.863, 8.231, 22.955], [2.361, 5.418, 20.587], [0.54, 9.573, 20.731], [9.356, 5.707, 22.771], [5.91, 5.456, 20.562], [4.215, 4.328, 21.046], [9.366, 9.7, 24.348], [9.366, 8.229, 22.964], [3.446, 5.453, 14.899], [1.751, 4.09, 16.646], [7.485, 1.64, 21.091], [0.618, 8.544, 24.784], [6.125, 9.599, 15.279], [4.168, 2.932, 19.571], [9.377, 0.44, 20.632], [7.608, 1.863, 23.246], [5.866, 9.696, 24.347], [7.548, 6.845, 21.114], [9.19, 1.807, 19.231], [5.86, 0.454, 22.765], [7.604, 5.74, 24.724], [7.613, 7.114, 23.251], [4.11, 0.488, 24.72], [2.354, 2.975, 22.967], [9.361, 0.454, 22.76], [2.349, 5.703, 22.769], [2.776, 1.324, 18.835], [2.373, 6.932, 19.17], [4.14, 6.84, 21.066], [4.048, 9.578, 20.836], [0.607, 5.736, 24.729], [2.364, 9.697, 24.352], [1.732, 3.362, 14.175], [9.355, 2.982, 22.959], [9.73, 9.864, 16.975], [7.369, 1.497, 17.086], [2.818, 10.498, 17.299], [7.748, 4.635, 12.302], [4.379, 1.122, 16.727], [0.636, 2.975, 18.447], [8.946, 5.221, 14.777], [9.342, 6.975, 19.194], [7.821, 4.374, 20.299], [5.735, 4.041, 18.98], [5.928, 9.468, 19.156], [6.591, 7.807, 15.697], [7.332, 8.717, 17.347], [8.227, 3.53, 15.67], [9.269, 9.602, 18.871], [7.717, 9.591, 20.866], [4.254, 3.166, 15.289], [8.511, 7.751, 15.292], [4.914, 0.058, 12.596], [1.656, 5.139, 15.15], [5.855, 6.935, 19.139], [8.512, 1.952, 12.081]]}, "structure_after_r2SCAN": {"cell_angstrom": [10.5, 10.5, 30.0], "elements": "Si O Si O O O O O O Si O O Si O O O Si O O O Si O O O Si O O O O O Si O Si Si Si Si Si Si O O O O O Si Si O O O Si O O Si O Si Si O O Si O Si O O O O Si O O O O O Si O O O O Hf O O O O Hf O O Hf O Hf Hf O O O O O Hf O Hf O Hf O Hf Hf Hf O Hf O Hf O Hf O Hf O O Hf O O Hf O Hf O O O O O O Hf Hf Hf Hf O O O O Hf O O O O O O O O O Hf O O Te O Te O O Sr O O O O O Te O Te O O Sr O Te Te O O", "tags": "1101011001111011100000001111101011110001110010010010100110011011100100011222211212221212111121121112121222112221121122111211122112222222111122121111111111111111111111", "positions_angstrom": [[8.894, 3.603, 11.856], [10.19, 0.836, 10.364], [9.562, 9.841, 6.503], [9.301, 7.336, 12.879], [8.583, 8.67, 5.895], [10.343, 3.911, 12.5], [1.461, 1.841, 12.092], [3.155, 3.699, 8.058], [9.185, 4.072, 5.798], [3.476, 5.511, 11.522], [2.348, 0.397, 9.93], [9.064, 9.887, 12.175], [7.92, 7.284, 9.515], [2.905, 9.26, 7.791], [2.93, 8.393, 10.169], [5.216, 1.293, 11.023], [3.266, 9.692, 9.29], [1.441, 1.63, 7.494], [7.373, 2.01, 5.978], [2.531, 6.176, 7.508], [7.741, 3.559, 6.429], [5.068, 5.57, 7.788], [2.299, 7.861, 5.567], [6.284, 1.317, 8.249], [1.212, 1.394, 10.542], [1.338, 2.817, 9.769], [9.126, 8.072, 10.282], [2.404, 10.308, 19.023], [6.615, 4.12, 15.352], [8.574, 0.166, 7.52], [6.507, 5.386, 11.383], [7.752, 3.458, 8.085], [2.448, 8.357, 11.705], [5.98, 0.624, 9.716], [7.979, 4.405, 9.311], [8.793, 0.66, 11.207], [7.122, 0.737, 6.993], [2.515, 6.272, 5.89], [0.587, 4.054, 7.514], [3.235, 9.569, 12.495], [4.88, 9.948, 9.372], [3.501, 5.577, 9.91], [2.121, 0.061, 5.59], [1.067, 1.28, 5.925], [8.371, 7.014, 14.197], [4.037, 5.784, 5.414], [10.129, 0.573, 5.59], [0.838, 8.556, 11.78], [3.575, 5.255, 8.342], [0.416, 9.106, 7.015], [8.474, 5.884, 8.904], [7.108, 8.424, 6.594], [9.095, 3.75, 10.26], [5.492, 5.781, 6.227], [1.964, 9.177, 6.465], [6.859, 6.867, 10.725], [5.025, 5.302, 12.045], [1.657, 3.068, 8.23], [7.347, 8.009, 8.153], [1.381, 3.361, 12.69], [6.541, 4.42, 10.072], [6.373, 9.893, 6.434], [2.875, 6.867, 12.188], [2.525, 4.289, 11.97], [9.707, 8.437, 11.784], [0.985, 2.749, 5.216], [1.237, 5.369, 5.342], [7.481, 0.278, 10.298], [6.233, 7.219, 5.961], [6.572, 4.59, 5.901], [0.334, 4.105, 5.913], [6.79, 7.309, 13.947], [4.3, 9.942, 17.469], [2.461, 9.097, 23.002], [0.698, 4.164, 24.817], [4.21, 7.983, 23.288], [5.956, 6.577, 22.803], [0.743, 7.767, 21.158], [4.164, 2.473, 21.146], [7.714, 1.357, 24.754], [5.984, 1.131, 20.751], [4.206, 4.168, 24.815], [0.705, 1.355, 24.759], [4.204, 2.732, 23.29], [0.566, 9.314, 17.304], [0.71, 7.98, 23.295], [9.51, 6.461, 20.745], [7.702, 4.166, 24.813], [5.883, 2.346, 19.06], [2.778, 4.986, 19.052], [0.814, 2.42, 21.111], [0.585, 5.347, 20.441], [9.453, 5.316, 24.39], [4.144, 1.529, 13.546], [4.222, 9.009, 19.472], [2.449, 1.32, 22.805], [7.695, 9.019, 19.477], [8.382, 4.673, 17.528], [7.561, 3.64, 19.126], [2.452, 5.315, 24.39], [2.386, 1.145, 20.705], [5.954, 3.848, 22.995], [0.75, 8.94, 19.373], [4.203, 6.607, 24.756], [0.7, 2.73, 23.288], [4.216, 9.416, 24.817], [6.155, 0.786, 17.282], [0.459, 1.614, 17.27], [5.955, 5.317, 24.384], [7.71, 9.416, 24.814], [5.961, 9.1, 22.993], [2.444, 6.278, 20.611], [0.636, 10.438, 20.742], [9.453, 6.576, 22.809], [5.978, 6.348, 20.631], [4.253, 5.193, 21.077], [9.463, 10.568, 24.386], [9.464, 9.098, 23.001], [3.21, 5.657, 15.212], [0.758, 4.929, 16.526], [7.546, 2.526, 21.13], [0.715, 9.413, 24.822], [6.208, 10.172, 15.249], [4.254, 3.827, 19.575], [9.478, 1.271, 20.67], [7.706, 2.732, 23.284], [5.963, 10.565, 24.385], [7.648, 7.719, 21.151], [9.279, 2.662, 19.312], [5.958, 1.323, 22.803], [7.701, 6.609, 24.762], [7.71, 7.983, 23.289], [4.207, 1.357, 24.758], [2.451, 3.844, 23.005], [9.459, 1.323, 22.798], [2.446, 6.572, 22.807], [2.912, 2.178, 18.815], [2.483, 7.805, 19.219], [4.248, 7.704, 21.103], [4.166, 10.443, 20.876], [0.704, 6.605, 24.767], [2.462, 10.566, 24.39], [1.688, 3.528, 14.268], [9.452, 3.85, 22.996], [9.816, 10.695, 16.99], [7.617, 2.07, 17.052], [2.938, 11.328, 17.318], [7.713, 4.682, 12.29], [4.506, 1.883, 16.664], [0.751, 3.754, 18.566], [8.878, 5.612, 14.816], [9.443, 7.851, 19.246], [7.926, 5.241, 20.4], [5.835, 4.936, 19.092], [6.038, 10.344, 19.171], [6.672, 8.423, 15.822], [7.433, 9.465, 17.356], [8.354, 3.903, 15.816], [9.328, 10.464, 18.88], [7.797, 10.469, 20.907], [4.435, 3.612, 14.855], [8.557, 8.205, 15.365], [4.883, 0.162, 12.675], [1.41, 5.487, 14.941], [5.954, 7.807, 19.188], [8.491, 2.022, 12.078]]}, "run_times": ["melt and quench of 2 cells with the learned potential PET-MAD, 64 runs (166 atoms): 2,461 to 4,590 s each on 4 vCPUs (AMD EPYC, Intel Xeon).", "r²SCAN relaxation, 128 runs (166 atoms): 135 to 1,340 s each on 16 vCPUs (AMD EPYC, Intel Xeon).", "HSE06 single point, 3 runs (166 atoms): 553 to 999 s each on 16 vCPUs (AMD EPYC, Intel Xeon)."]}